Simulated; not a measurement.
{"material": "LaRh₂ on c-BN(110)", "family": "contacts to nitride semiconductors", "design": {"semiconductor": "c-BN", "face": "(110)", "contact": "LaRh2"}, "name": "LaRh₂ on c-BN(110)", "semiconductor": "c-BN", "semiconductor_face": "(110)", "contact": "LaRh2", "contact_structure": "relaxed from COD 1539384", "contact_space_group": "Fd-3m", "spin": "none, so any magnetic order is left out", "terminating_element": null, "segregated_element": null, "method": "Periodic cells of alternating semiconductor and contact, each with two interfaces and its own orientation of the contact, which takes the strain. The learned potential PET-MAD chose each cell's endings and arrangement. Our DFT code then relaxed all but the semiconductor's middle in r²SCAN (PAW, 480 eV). A barrier joins r²SCAN's Fermi level to the bulk's HSE06 band edges through the electrostatic potential in that middle, with spin–orbit coupling in the valence edge. It and the interface energy are means of the cell's two interfaces. The interface energy is against the bulk semiconductor and the strained contact, whose strain energy is the learned potential's, at the chemical potentials given, which are in the middle of any range that is left free, and against the pure element for any added atoms. That with no reservoir has each cell at the potentials that favour it least, of those that the two crystals allow. A relaxation has settled once its forces are under 0.12 eV/Å and the next step promises under 0.03 eV, or once they are under 0.35 eV/Å and two steps have gained under 0.03 eV.", "check_against_measurements": {"summary": "This method failed its comparison with measurements on such contacts. Against published electron barriers of 13 contacts on GaN and AlN, it was 1.16 eV off (root mean square), though studies of n-type and p-type layers differ by more than that among themselves. Within one study, the difference between two contacts was 1.00 eV off, which is worse than the 0.42 eV of predicting none. AlGaN₂, BN, most compounds and interface energies are unchecked. That comparison came before the search was made to favour stoichiometric faces, and a rerun of most of its cases was still worse than predicting none. The calculated gaps of GaN and AlN are 3.15 and 5.61 eV, against a measured 3.43 (Liu et al., MRS Proceedings) and 6.02 (Physical Review B 82, 075208, 2010). So these values are this method's, and aren't known to be a real contact's.", "properties": {}}, "notes": ["every interface is clean and at 0 K; the search lets the outer 3 to 4 Å of each crystal mix, which for a reactive metal can take up most or all of the contact, as that may be only 11 Å thick", "the search is short and can miss the lowest arrangement, and the barriers have no image lowering or band bending", "the k-mesh is shifted to leave out the zone's centre, so states at a band's very edge aren't sampled; a negative barrier means that the Fermi level lies in the band, and its size is rough", "VASP supplied the band edges' small steps from the k-mesh to the true extrema, and the spin–orbit shift", "in choosing the cells, any more or less N than a stoichiometric face has was priced at whichever end of the semiconductor's range of chemical potentials favours it least"], "electron_barrier_eV": 2.24, "hole_barrier_eV": 3.54, "hse06_band_gap_eV": 5.78, "interface_energy_J_per_m2": 3.37, "interface_energy_with_no_reservoir_J_per_m2": 3.63, "values_are": "means over the cells", "cells_without_a_result": 0, "barrier_standard_error_eV": 0.16, "barrier_standard_error_is": "from the 0.27 eV by which such a contact's cells usually scatter", "chemical_potentials_against_the_elements_eV": {"B": -1.32, "N": -1.32, "La": -1.1, "Rh": -0.55}, "cells": [{"contact_face": "(100)", "contact_strains_percent": [0.2, -5.5], "area_angstrom2": 55.4, "formula": "B96La14N96Rh25", "electron_barrier_eV": 2.12, "hole_barrier_eV": 3.66, "interface_energy_J_per_m2": 3.52, "rough_electron_barriers_at_the_semiconductors_upper_and_lower_faces_from_the_field_in_its_middle_eV": [2.2, 2.03], "k_mesh": [6, 4, 1], "largest_force_eV_per_angstrom": 0.245, "relaxation_settled": true, "thickest_mixed_layer_angstrom": 0.0, "contact_atoms": 39, "contact_atoms_over_3.6_angstrom_from_the_semiconductors": 28, "structure_from_the_learned_potential": {"lattice_angstrom": [[5.11, 0.0, 0.0], [0.0, 10.84, 0.0], [1.068, -0.854, 35.16]], "species": ["La", "La", "Rh", "Rh", "Rh", "Rh", "La", "La", "Rh", "La", "Rh", "N", "N", "N", "N", "B", "N", "N", "B", "B", "B", "B", "B", "N", "N", "B", "B", "N", "B", "N", "N", "B", "N", "B", "B", "N", "N", "N", "N", "B", "B", "N", "N", "B", "B", "B", "B", "N", "B", "N", "B", "N", "B", "B", "N", "N", "N", "B", "B", "N", "N", "B", "N", "N", "N", "B", "N", "B", "B", "B", "B", "N", "N", "N", "N", "N", "N", "B", "B", "B", "B", "B", "B", "N", "N", "N", "N", "N", "N", "B", "B", "B", "B", "B", "B", "N", "N", "N", "N", "N", "N", "B", "B", "B", "B", "B", "B", "N", "N", "N", "N", "N", "N", "B", "B", "B", "B", "B", "B", "N", "N", "N", "N", "N", "N", "B", "B", "B", "B", "B", "B", "N", "N", "N", "N", "N", "N", "B", "B", "B", "B", "B", "B", "B", "B", "N", "B", "B", "N", "N", "N", "B", "N", "N", "B", "B", "B", "N", "N", "N", "B", "B", "N", "B", "N", "B", "N", "B", "B", "B", "N", "B", "N", "N", "B", "B", "N", "N", "N", "B", "B", "N", "N", "B", "B", "N", "N", "B", "N", "B", "N", "B", "B", "B", "B", "B", "B", "N", "N", "N", "N", "N", "N", "Rh", "Rh", "La", "Rh", "La", "La", "Rh", "Rh", "Rh", "Rh", "La", "La", "Rh", "Rh", "Rh", "Rh", "La", "La", "Rh", "Rh", "Rh", "Rh", "La", "La", "Rh", "Rh", "Rh", "Rh"], "cartesian_positions_angstrom": [[3.837, 7.687, -14.577], [3.836, 2.098, -14.542], [1.29, 3.52, -13.598], [1.298, 6.197, -13.593], [1.285, 0.883, -13.55], [1.282, 9.067, -13.58], [3.854, 4.724, -12.392], [3.839, 10.595, -12.024], [0.029, 2.201, -11.579], [1.295, 7.641, -11.581], [2.54, 2.188, -11.574], [2.572, 9.769, -9.645], [5.104, 9.767, -9.637], [2.556, 6.199, -9.625], [0.017, 6.194, -9.628], [3.837, 1.92, -9.517], [5.11, 2.695, -9.514], [2.566, 2.696, -9.515], [1.284, 1.946, -9.477], [3.836, 9.11, -9.336], [1.286, 9.15, -9.329], [1.288, 5.525, -9.316], [3.841, 5.551, -9.318], [1.282, 0.844, -8.38], [3.837, 0.846, -8.378], [2.559, -0.026, -8.336], [0.004, -0.023, -8.33], [3.841, 8.042, -8.309], [0.002, 3.609, -8.297], [1.284, 8.05, -8.31], [1.281, 4.486, -8.288], [2.561, 3.61, -8.302], [3.835, 4.494, -8.29], [2.564, 7.184, -8.25], [0.006, 7.181, -8.254], [2.562, 9.911, -7.041], [-0.002, 2.679, -7.031], [0.009, 9.911, -7.043], [2.555, 2.681, -7.036], [1.276, 1.785, -7.022], [3.833, 1.78, -7.016], [2.553, 6.3, -6.999], [0.004, 6.294, -7.002], [3.842, 9.024, -6.975], [1.283, 5.396, -6.953], [1.284, 9.029, -6.976], [3.83, 5.404, -6.963], [1.281, 0.886, -5.77], [2.563, -0.004, -5.738], [3.84, 0.888, -5.758], [2.559, 3.59, -5.732], [1.276, 4.486, -5.732], [0.003, -0.007, -5.742], [-0.001, 3.588, -5.731], [3.834, 8.122, -5.74], [3.836, 4.492, -5.746], [1.285, 8.126, -5.743], [2.558, 7.229, -5.715], [0.007, 7.23, -5.718], [2.56, 2.692, -4.47], [2.552, 9.943, -4.472], [1.285, 1.786, -4.462], [2.557, 6.319, -4.471], [5.116, 6.322, -4.471], [0.008, 2.692, -4.472], [3.839, 1.791, -4.458], [5.108, 9.942, -4.473], [1.281, 5.412, -4.45], [3.83, 9.041, -4.453], [3.839, 5.413, -4.457], [1.276, 9.04, -4.453], [3.832, 4.517, -3.194], [3.832, 8.13, -3.194], [3.832, 0.903, -3.194], [1.278, 4.517, -3.194], [1.278, 8.13, -3.194], [1.278, 0.903, -3.194], [0.0, 7.227, -3.194], [0.0, 0.0, -3.194], [0.0, 3.613, -3.194], [2.555, 7.227, -3.194], [2.555, 0.0, -3.194], [2.555, 3.613, -3.194], [0.0, 6.323, -1.916], [0.0, 9.936, -1.916], [0.0, 2.71, -1.916], [2.555, 6.323, -1.916], [2.555, 9.936, -1.916], [2.555, 2.71, -1.916], [1.278, 9.033, -1.916], [1.278, 1.807, -1.916], [1.278, 5.42, -1.916], [3.832, 9.033, -1.916], [3.832, 1.807, -1.916], [3.832, 5.42, -1.916], [1.278, 8.13, -0.639], [1.278, 0.903, -0.639], [1.278, 4.517, -0.639], [3.832, 8.13, -0.639], [3.832, 0.903, -0.639], [3.832, 4.517, -0.639], [2.555, 0.0, -0.639], [2.555, 3.613, -0.639], [2.555, 7.227, -0.639], [5.11, 0.0, -0.639], [5.11, 3.613, -0.639], [5.11, 7.227, -0.639], [2.555, 9.936, 0.639], [2.555, 2.71, 0.639], [2.555, 6.323, 0.639], [0.0, 9.936, 0.639], [0.0, 2.71, 0.639], [0.0, 6.323, 0.639], [3.832, 1.807, 0.639], [3.832, 5.42, 0.639], [3.832, 9.033, 0.639], [1.278, 1.807, 0.639], [1.278, 5.42, 0.639], [1.278, 9.033, 0.639], [3.832, 0.903, 1.916], [3.832, 4.517, 1.916], [3.832, 8.13, 1.916], [1.278, 0.903, 1.916], [1.278, 4.517, 1.916], [1.278, 8.13, 1.916], [0.0, 3.613, 1.916], [0.0, 7.227, 1.916], [0.0, 0.0, 1.916], [2.555, 3.613, 1.916], [2.555, 7.227, 1.916], [2.555, 0.0, 1.916], [0.0, 2.71, 3.194], [0.0, 6.323, 3.194], [0.0, 9.936, 3.194], [2.555, 2.71, 3.194], [2.555, 6.323, 3.194], [2.555, 9.936, 3.194], [1.278, 5.42, 3.194], [1.278, 9.033, 3.194], [1.278, 1.807, 3.194], [3.832, 5.42, 3.194], [3.832, 9.033, 3.194], [3.832, 1.807, 3.194], [2.556, 7.22, 4.446], [-0.007, 0.004, 4.46], [3.832, 8.123, 4.464], [-0.0, 7.219, 4.452], [2.553, 0.003, 4.449], [1.276, 8.123, 4.461], [1.272, 4.514, 4.468], [3.824, 0.906, 4.47], [-0.001, 3.605, 4.467], [1.275, 0.9, 4.472], [3.829, 4.508, 4.469], [2.548, 3.607, 4.459], [1.274, 9.035, 5.712], [3.832, 9.034, 5.716], [5.106, 9.928, 5.743], [2.555, 6.311, 5.738], [-0.003, 6.306, 5.732], [3.832, 5.403, 5.728], [1.276, 5.404, 5.732], [2.552, 9.931, 5.738], [3.825, 1.806, 5.741], [-0.006, 2.698, 5.762], [1.267, 1.802, 5.742], [2.542, 2.701, 5.756], [0.0, 7.22, 6.956], [2.561, 7.229, 6.957], [2.554, 0.01, 6.98], [1.28, 8.12, 6.998], [5.102, -0.008, 7.0], [3.834, 8.119, 7.0], [3.822, 4.495, 7.024], [0.002, 3.596, 7.023], [2.541, 3.589, 7.02], [1.279, 4.5, 7.024], [3.83, 0.892, 7.03], [1.267, 0.887, 7.041], [1.274, 9.015, 8.253], [3.84, 9.018, 8.257], [0.003, 6.302, 8.277], [2.565, 6.304, 8.278], [3.836, 5.421, 8.292], [1.276, 5.422, 8.288], [5.1, 9.869, 8.304], [2.56, 9.885, 8.326], [3.826, 1.807, 8.321], [5.103, 2.67, 8.366], [1.262, 1.782, 8.358], [2.54, 2.673, 8.36], [0.024, 7.355, 9.293], [2.577, 7.349, 9.314], [2.551, 0.165, 9.362], [2.554, 3.762, 9.454], [5.102, 3.744, 9.489], [5.059, 0.002, 9.508], [3.831, 4.513, 9.513], [1.264, 4.511, 9.514], [3.821, 0.847, 9.557], [1.299, 7.989, 9.583], [3.864, 8.014, 9.627], [1.249, 0.774, 9.639], [4.218, 9.433, 11.431], [3.557, 4.032, 11.549], [1.649, 9.54, 11.568], [1.053, 4.096, 11.605], [4.748, 1.597, 11.968], [4.737, 6.586, 12.491], [2.296, 2.714, 13.541], [2.558, 0.051, 13.658], [2.339, 5.368, 13.633], [2.412, 8.072, 13.689], [4.894, 3.929, 14.547], [4.946, 9.552, 14.572], [3.642, 1.422, 15.636], [3.628, 6.672, 15.617], [1.077, 1.281, 15.548], [1.049, 6.722, 15.56], [2.336, 4.022, 16.616], [2.366, 9.454, 16.61], [4.908, 10.804, 17.596], [4.902, 5.39, 17.603], [4.917, 2.683, 17.619], [4.908, 8.098, 17.589], [2.343, 1.329, 18.569], [2.342, 6.733, 18.538], [1.073, 9.48, 19.575], [1.073, 4.01, 19.624], [3.63, 9.489, 19.579], [3.65, 3.991, 19.613]]}, "structure_relaxed_in_r2scan": {"lattice_angstrom": [[5.11, 0.0, 0.0], [0.0, 10.84, 0.0], [1.115, -0.846, 35.155]], "species": ["La", "La", "Rh", "Rh", "Rh", "Rh", "La", "La", "Rh", "La", "Rh", "N", "N", "N", "N", "B", "N", "N", "B", "B", "B", "B", "B", "N", "N", "B", "B", "N", "B", "N", "N", "B", "N", "B", "B", "N", "N", "N", "N", "B", "B", "N", "N", "B", "B", "B", "B", "N", "B", "N", "B", "N", "B", "B", "N", "N", "N", "B", "B", "N", "N", "B", "N", "N", "N", "B", "N", "B", "B", "B", "B", "N", "N", "N", "N", "N", "N", "B", "B", "B", "B", "B", "B", "N", "N", "N", "N", "N", "N", "B", "B", "B", "B", "B", "B", "N", "N", "N", "N", "N", "N", "B", "B", "B", "B", "B", "B", "N", "N", "N", "N", "N", "N", "B", "B", "B", "B", "B", "B", "N", "N", "N", "N", "N", "N", "B", "B", "B", "B", "B", "B", "N", "N", "N", "N", "N", "N", "B", "B", "B", "B", "B", "B", "B", "B", "N", "B", "B", "N", "N", "N", "B", "N", "N", "B", "B", "B", "N", "N", "N", "B", "B", "N", "B", "N", "B", "N", "B", "B", "B", "N", "B", "N", "N", "B", "B", "N", "N", "N", "B", "B", "N", "N", "B", "B", "N", "N", "B", "N", "B", "N", "B", "B", "B", "B", "B", "B", "N", "N", "N", "N", "N", "N", "Rh", "Rh", "La", "Rh", "La", "La", "Rh", "Rh", "Rh", "Rh", "La", "La", "Rh", "Rh", "Rh", "Rh", "La", "La", "Rh", "Rh", "Rh", "Rh", "La", "La", "Rh", "Rh", "Rh", "Rh"], "cartesian_positions_angstrom": [[3.847, 7.533, -14.551], [3.838, 2.033, -14.538], [1.311, 3.458, -13.575], [1.312, 6.092, -13.519], [1.289, 0.777, -13.579], [1.291, 8.996, -13.558], [3.848, 4.609, -12.258], [3.853, 10.531, -12.028], [0.052, 2.153, -11.589], [1.294, 7.665, -11.547], [2.515, 2.052, -11.539], [2.572, 9.843, -9.611], [5.097, 9.846, -9.61], [2.55, 6.24, -9.581], [0.009, 6.241, -9.582], [3.83, 1.964, -9.544], [5.105, 2.747, -9.526], [2.565, 2.757, -9.514], [1.286, 1.98, -9.546], [3.834, 9.149, -9.384], [1.28, 9.164, -9.416], [1.28, 5.553, -9.321], [3.834, 5.591, -9.308], [1.279, 0.894, -8.382], [3.834, 0.894, -8.372], [2.559, 0.016, -8.384], [-0.0, 0.017, -8.384], [3.834, 8.092, -8.308], [-0.0, 3.635, -8.316], [1.278, 8.104, -8.297], [1.279, 4.516, -8.271], [2.561, 3.64, -8.311], [3.837, 4.532, -8.268], [2.554, 7.226, -8.298], [0.004, 7.225, -8.297], [2.552, 9.938, -7.04], [0.002, 2.704, -7.032], [0.002, 9.937, -7.041], [2.559, 2.706, -7.029], [1.28, 1.803, -7.056], [3.835, 1.8, -7.048], [2.556, 6.326, -7.001], [0.005, 6.326, -6.999], [3.832, 9.048, -7.012], [1.28, 5.424, -6.979], [1.278, 9.041, -7.011], [3.836, 5.427, -6.973], [1.277, 0.9, -5.768], [2.555, 0.003, -5.762], [3.833, 0.899, -5.759], [2.558, 3.601, -5.748], [1.28, 4.51, -5.736], [0.0, 0.002, -5.764], [0.002, 3.599, -5.749], [3.835, 8.137, -5.743], [3.836, 4.511, -5.73], [1.28, 8.135, -5.737], [2.558, 7.234, -5.735], [0.003, 7.234, -5.733], [2.554, 2.707, -4.472], [2.557, 9.943, -4.472], [1.279, 1.802, -4.478], [2.556, 6.324, -4.465], [5.11, 6.323, -4.463], [0.002, 2.705, -4.472], [3.832, 1.805, -4.475], [5.113, 9.941, -4.473], [1.278, 5.419, -4.462], [3.834, 9.042, -4.466], [3.833, 5.419, -4.461], [1.28, 9.041, -4.466], [3.832, 4.517, -3.194], [3.832, 8.13, -3.194], [3.832, 0.903, -3.194], [1.278, 4.517, -3.194], [1.278, 8.13, -3.194], [1.278, 0.903, -3.194], [0.0, 7.227, -3.194], [0.0, 0.0, -3.194], [0.0, 3.613, -3.194], [2.555, 7.227, -3.194], [2.555, 0.0, -3.194], [2.555, 3.613, -3.194], [0.0, 6.323, -1.916], [0.0, 9.936, -1.916], [0.0, 2.71, -1.916], [2.555, 6.323, -1.916], [2.555, 9.936, -1.916], [2.555, 2.71, -1.916], [1.278, 9.033, -1.916], [1.278, 1.807, -1.916], [1.278, 5.42, -1.916], [3.832, 9.033, -1.916], [3.832, 1.807, -1.916], [3.832, 5.42, -1.916], [1.278, 8.13, -0.639], [1.278, 0.903, -0.639], [1.278, 4.517, -0.639], [3.832, 8.13, -0.639], [3.832, 0.903, -0.639], [3.832, 4.517, -0.639], [2.555, 0.0, -0.639], [2.555, 3.613, -0.639], [2.555, 7.227, -0.639], [5.11, 0.0, -0.639], [5.11, 3.613, -0.639], [5.11, 7.227, -0.639], [2.555, 9.936, 0.639], [2.555, 2.71, 0.639], [2.555, 6.323, 0.639], [0.0, 9.936, 0.639], [0.0, 2.71, 0.639], [0.0, 6.323, 0.639], [3.832, 1.807, 0.639], [3.832, 5.42, 0.639], [3.832, 9.033, 0.639], [1.278, 1.807, 0.639], [1.278, 5.42, 0.639], [1.278, 9.033, 0.639], [3.832, 0.903, 1.916], [3.832, 4.517, 1.916], [3.832, 8.13, 1.916], [1.278, 0.903, 1.916], [1.278, 4.517, 1.916], [1.278, 8.13, 1.916], [0.0, 3.613, 1.916], [0.0, 7.227, 1.916], [0.0, 0.0, 1.916], [2.555, 3.613, 1.916], [2.555, 7.227, 1.916], [2.555, 0.0, 1.916], [0.0, 2.71, 3.194], [0.0, 6.323, 3.194], [0.0, 9.936, 3.194], [2.555, 2.71, 3.194], [2.555, 6.323, 3.194], [2.555, 9.936, 3.194], [1.278, 5.42, 3.194], [1.278, 9.033, 3.194], [1.278, 1.807, 3.194], [3.832, 5.42, 3.194], [3.832, 9.033, 3.194], [3.832, 1.807, 3.194], [2.554, 7.225, 4.463], [0.001, 0.005, 4.47], [3.832, 8.127, 4.463], [0.001, 7.225, 4.461], [2.553, 0.006, 4.47], [1.278, 8.13, 4.463], [1.276, 4.509, 4.467], [3.832, 0.905, 4.468], [0.0, 3.605, 4.479], [1.277, 0.908, 4.474], [3.834, 4.509, 4.467], [2.555, 3.607, 4.479], [1.277, 9.044, 5.732], [3.831, 9.041, 5.733], [5.107, 9.938, 5.74], [2.553, 6.313, 5.735], [0.002, 6.317, 5.732], [3.834, 5.401, 5.746], [1.276, 5.401, 5.745], [2.555, 9.941, 5.744], [3.832, 1.801, 5.761], [-0.002, 2.703, 5.762], [1.276, 1.804, 5.771], [2.555, 2.701, 5.76], [0.003, 7.235, 6.969], [2.552, 7.231, 6.976], [2.555, 0.014, 7.018], [1.279, 8.137, 6.999], [5.103, 0.004, 7.029], [3.828, 8.125, 6.998], [3.832, 4.505, 7.027], [0.004, 3.603, 7.048], [2.551, 3.599, 7.047], [1.279, 4.511, 7.027], [3.829, 0.904, 7.028], [1.274, 0.894, 7.051], [1.275, 9.049, 8.293], [3.834, 9.041, 8.286], [0.001, 6.331, 8.269], [2.562, 6.325, 8.279], [3.833, 5.438, 8.304], [1.276, 5.439, 8.311], [5.097, 9.898, 8.304], [2.56, 9.914, 8.321], [3.831, 1.829, 8.364], [5.112, 2.696, 8.365], [1.267, 1.796, 8.402], [2.541, 2.699, 8.366], [0.015, 7.375, 9.301], [2.571, 7.366, 9.322], [2.569, 0.159, 9.439], [2.553, 3.771, 9.511], [5.105, 3.769, 9.513], [5.043, 0.01, 9.556], [3.832, 4.546, 9.506], [1.263, 4.542, 9.518], [3.824, 0.899, 9.546], [1.292, 8.03, 9.552], [3.853, 8.04, 9.594], [1.253, 0.785, 9.653], [4.077, 9.398, 11.416], [3.503, 3.922, 11.52], [1.504, 9.553, 11.638], [1.05, 4.129, 11.613], [4.715, 1.586, 11.97], [4.826, 6.466, 12.513], [2.312, 2.601, 13.601], [2.643, -0.044, 13.675], [2.411, 5.273, 13.686], [2.52, 7.954, 13.656], [4.922, 3.811, 14.605], [5.011, 9.432, 14.679], [3.67, 1.304, 15.674], [3.679, 6.6, 15.648], [1.123, 1.172, 15.592], [1.114, 6.673, 15.557], [2.383, 3.937, 16.617], [2.417, 9.361, 16.651], [4.949, 10.715, 17.655], [4.972, 5.29, 17.598], [4.966, 2.598, 17.652], [4.966, 7.997, 17.613], [2.391, 1.254, 18.609], [2.399, 6.615, 18.553], [1.132, 9.361, 19.613], [1.131, 3.955, 19.656], [3.676, 9.361, 19.61], [3.696, 3.935, 19.633]]}}, {"contact_face": "(100)", "contact_strains_percent": [0.2, -5.5], "area_angstrom2": 55.4, "formula": "B90La15N90Rh29", "electron_barrier_eV": 2.5, "hole_barrier_eV": 3.28, "interface_energy_J_per_m2": 3.48, "k_mesh": [4, 4, 1], "largest_force_eV_per_angstrom": 0.218, "relaxation_settled": true, "thickest_mixed_layer_angstrom": 0.0, "contact_atoms": 44, "contact_atoms_over_3.6_angstrom_from_the_semiconductors": 34, "structure_from_the_learned_potential": {"lattice_angstrom": [[0.0, 7.227, 0.0], [-7.665, 0.0, 0.0], [0.353, 0.068, 35.325]], "species": ["La", "La", "Rh", "Rh", "Rh", "Rh", "La", "La", "Rh", "Rh", "Rh", "N", "N", "N", "N", "N", "B", "B", "N", "B", "B", "B", "B", "N", "N", "B", "B", "N", "B", "N", "B", "N", "B", "N", "B", "N", "N", "N", "N", "N", "B", "B", "N", "B", "B", "B", "B", "B", "N", "B", "B", "N", "B", "N", "N", "B", "N", "B", "N", "N", "B", "B", "B", "N", "B", "B", "N", "B", "N", "N", "N", "N", "N", "N", "N", "N", "N", "B", "B", "B", "B", "B", "B", "N", "N", "N", "N", "N", "N", "B", "B", "B", "B", "B", "B", "N", "N", "N", "N", "N", "N", "B", "B", "B", "B", "B", "B", "N", "N", "N", "N", "N", "N", "B", "B", "B", "B", "B", "B", "N", "N", "N", "N", "N", "N", "B", "B", "B", "B", "B", "B", "N", "N", "N", "N", "N", "N", "B", "B", "B", "B", "B", "B", "N", "B", "N", "B", "B", "B", "N", "N", "B", "B", "N", "N", "B", "B", "B", "B", "N", "B", "B", "N", "N", "N", "N", "N", "B", "B", "B", "N", "N", "N", "B", "B", "B", "N", "N", "N", "B", "B", "B", "B", "N", "B", "B", "N", "N", "N", "N", "N", "Rh", "Rh", "La", "La", "La", "Rh", "Rh", "Rh", "Rh", "La", "La", "Rh", "Rh", "Rh", "Rh", "La", "La", "Rh", "Rh", "Rh", "Rh", "La", "La", "Rh", "Rh", "Rh", "Rh", "La", "La", "Rh", "Rh", "Rh", "Rh"], "cartesian_positions_angstrom": [[-7.175, 1.731, -14.237], [-3.379, 5.408, -14.101], [-6.301, 6.273, -13.337], [-2.412, 2.606, -13.258], [-4.359, 0.854, -13.256], [-0.549, 4.488, -13.244], [-5.213, 3.524, -11.901], [-1.359, 7.123, -11.829], [-0.429, 2.457, -11.5], [-5.932, 0.563, -11.246], [-2.409, 4.306, -11.138], [-5.139, 6.239, -9.656], [-2.558, 6.259, -9.6], [-0.021, 6.23, -9.585], [-2.572, 2.697, -9.562], [-5.107, 2.672, -9.535], [-3.823, 5.481, -9.516], [-6.382, 1.855, -9.498], [-7.645, 2.666, -9.486], [-1.304, 5.46, -9.439], [-1.274, 1.955, -9.434], [-6.408, 5.583, -9.338], [-3.835, 1.994, -9.34], [-3.836, 0.868, -8.355], [-1.29, 0.863, -8.346], [-2.559, -0.013, -8.315], [-5.117, 7.207, -8.319], [-6.385, 4.502, -8.303], [-0.011, -0.016, -8.309], [-6.39, 0.857, -8.313], [-7.66, 3.616, -8.289], [-3.838, 4.499, -8.3], [-5.109, 3.619, -8.269], [-1.279, 4.483, -8.278], [-2.56, 3.612, -8.268], [-7.664, 2.693, -7.018], [-2.564, 6.322, -7.029], [-5.113, 6.317, -7.032], [-0.004, 6.322, -7.02], [-5.108, 2.696, -7.008], [-3.837, 5.418, -7.004], [-1.276, 1.795, -7.002], [-2.554, 2.693, -7.009], [-6.388, 1.789, -7.001], [-1.282, 5.424, -6.991], [-6.392, 5.431, -6.978], [-3.829, 1.8, -6.986], [-2.558, -0.007, -5.733], [-1.28, 0.894, -5.744], [-0.003, -0.005, -5.73], [-0.002, 3.605, -5.737], [-3.837, 0.895, -5.742], [-5.114, -0.002, -5.74], [-3.834, 4.51, -5.741], [-1.28, 4.506, -5.743], [-5.109, 3.61, -5.725], [-6.391, 4.506, -5.746], [-2.558, 3.611, -5.732], [-6.392, 0.894, -5.737], [-2.555, 6.318, -4.465], [-1.283, 5.41, -4.459], [-1.281, 1.805, -4.456], [-6.387, 1.806, -4.454], [-5.111, 6.318, -4.476], [-3.83, 5.417, -4.459], [-3.836, 1.806, -4.453], [-7.672, 6.313, -4.469], [-6.389, 5.415, -4.458], [-5.112, 2.707, -4.466], [-0.004, 2.705, -4.473], [-2.559, 2.708, -4.472], [-1.278, 4.517, -3.194], [-1.278, 0.903, -3.194], [-6.387, 4.517, -3.194], [-6.387, 0.903, -3.194], [-3.832, 4.517, -3.194], [-3.832, 0.903, -3.194], [0.0, 0.0, -3.194], [0.0, 3.613, -3.194], [-5.11, 0.0, -3.194], [-5.11, 3.613, -3.194], [-2.555, 0.0, -3.194], [-2.555, 3.613, -3.194], [0.0, 6.323, -1.916], [0.0, 2.71, -1.916], [-5.11, 6.323, -1.916], [-5.11, 2.71, -1.916], [-2.555, 6.323, -1.916], [-2.555, 2.71, -1.916], [-6.387, 1.807, -1.916], [-6.387, 5.42, -1.916], [-3.832, 1.807, -1.916], [-3.832, 5.42, -1.916], [-1.278, 1.807, -1.916], [-1.278, 5.42, -1.916], [-6.387, 0.903, -0.639], [-6.387, 4.517, -0.639], [-3.832, 0.903, -0.639], [-3.832, 4.517, -0.639], [-1.278, 0.903, -0.639], [-1.278, 4.517, -0.639], [-5.11, 3.613, -0.639], [-5.11, 7.227, -0.639], [-2.555, 3.613, -0.639], [-2.555, 7.227, -0.639], [0.0, 3.613, -0.639], [0.0, 7.227, -0.639], [-5.11, 2.71, 0.639], [-5.11, 6.323, 0.639], [-2.555, 2.71, 0.639], [-2.555, 6.323, 0.639], [-7.665, 2.71, 0.639], [-7.665, 6.323, 0.639], [-3.832, 5.42, 0.639], [-3.832, 1.807, 0.639], [-1.278, 5.42, 0.639], [-1.278, 1.807, 0.639], [-6.387, 5.42, 0.639], [-6.387, 1.807, 0.639], [-3.832, 4.517, 1.916], [-3.832, 0.903, 1.916], [-1.278, 4.517, 1.916], [-1.278, 0.903, 1.916], [-6.387, 4.517, 1.916], [-6.387, 0.903, 1.916], [-2.555, 0.0, 1.916], [-2.555, 3.613, 1.916], [0.0, 0.0, 1.916], [0.0, 3.613, 1.916], [-5.11, 0.0, 1.916], [-5.11, 3.613, 1.916], [-2.555, 6.323, 3.194], [-2.555, 2.71, 3.194], [0.0, 6.323, 3.194], [0.0, 2.71, 3.194], [-5.11, 6.323, 3.194], [-5.11, 2.71, 3.194], [-1.278, 1.807, 3.194], [-1.278, 5.42, 3.194], [-6.387, 1.807, 3.194], [-6.387, 5.42, 3.194], [-3.832, 1.807, 3.194], [-3.832, 5.42, 3.194], [-1.28, 0.9, 4.472], [-0.003, -0.003, 4.45], [-3.833, 0.905, 4.472], [-5.111, 0.002, 4.454], [-5.108, 3.608, 4.459], [-2.555, -0.004, 4.452], [-6.391, 0.898, 4.469], [-6.383, 4.51, 4.473], [-2.555, 3.607, 4.462], [0.001, 3.609, 4.463], [-1.282, 4.507, 4.476], [-3.832, 4.509, 4.474], [-3.834, 1.81, 5.71], [-6.386, 5.412, 5.713], [-3.835, 5.411, 5.717], [-1.275, 1.805, 5.724], [0.0, 6.302, 5.739], [-6.39, 1.798, 5.727], [-1.278, 5.402, 5.735], [-2.558, 6.308, 5.741], [-5.111, 2.704, 5.754], [-5.11, 6.31, 5.75], [-7.666, 2.702, 5.756], [-2.557, 2.704, 5.762], [-0.007, 0.0, 6.988], [-2.545, 0.017, 7.004], [-5.121, 0.006, 7.005], [-6.402, 0.866, 7.021], [-1.277, 0.884, 7.017], [-3.835, 0.871, 7.028], [-5.117, 3.577, 7.034], [-2.544, 3.598, 7.053], [-0.006, 3.6, 7.048], [-3.83, 4.465, 7.072], [-6.388, 4.478, 7.083], [-1.275, 4.478, 7.083], [-3.818, 1.93, 8.063], [-6.395, 5.601, 8.079], [-3.813, 5.572, 8.116], [-1.282, 5.552, 8.2], [-2.561, 6.304, 8.205], [-1.262, 1.862, 8.198], [-6.446, 1.819, 8.252], [-7.65, 6.312, 8.29], [-5.112, 2.555, 8.317], [-0.015, 2.672, 8.318], [-5.115, 6.268, 8.334], [-2.562, 2.613, 8.362], [-0.089, 0.665, 9.924], [-2.173, 6.003, 10.23], [-4.624, 3.921, 10.269], [-0.999, 3.535, 10.681], [-5.089, 0.141, 10.773], [-0.203, 6.241, 12.088], [-1.997, 0.897, 12.07], [-3.974, 2.584, 12.233], [-5.954, 4.511, 12.259], [-6.945, 1.752, 13.128], [-3.016, 5.438, 13.147], [-5.947, 6.359, 14.129], [-2.016, 2.637, 14.117], [-3.967, 0.837, 14.15], [-0.199, 4.514, 14.14], [-1.118, -0.037, 15.151], [-4.945, 3.581, 15.144], [-3.988, 6.292, 16.135], [-0.152, 2.683, 16.132], [-5.902, 0.881, 16.134], [-2.076, 4.48, 16.126], [-3.018, 1.791, 17.143], [-6.869, 5.381, 17.148], [-5.91, 2.702, 18.102], [-2.07, 6.29, 18.118], [-3.972, 4.482, 18.144], [-0.153, 0.876, 18.106], [-1.142, 3.605, 19.182], [-4.929, -0.039, 19.117], [-3.99, 2.698, 20.146], [-0.167, 6.304, 20.114], [-5.878, 4.486, 20.139], [-2.059, 0.863, 20.124]]}, "structure_relaxed_in_r2scan": {"lattice_angstrom": [[0.0, 7.227, 0.0], [-7.665, 0.0, 0.0], [0.343, -0.008, 35.367]], "species": ["La", "La", "Rh", "Rh", "Rh", "Rh", "La", "La", "Rh", "Rh", "Rh", "N", "N", "N", "N", "N", "B", "B", "N", "B", "B", "B", "B", "N", "N", "B", "B", "N", "B", "N", "B", "N", "B", "N", "B", "N", "N", "N", "N", "N", "B", "B", "N", "B", "B", "B", "B", "B", "N", "B", "B", "N", "B", "N", "N", "B", "N", "B", "N", "N", "B", "B", "B", "N", "B", "B", "N", "B", "N", "N", "N", "N", "N", "N", "N", "N", "N", "B", "B", "B", "B", "B", "B", "N", "N", "N", "N", "N", "N", "B", "B", "B", "B", "B", "B", "N", "N", "N", "N", "N", "N", "B", "B", "B", "B", "B", "B", "N", "N", "N", "N", "N", "N", "B", "B", "B", "B", "B", "B", "N", "N", "N", "N", "N", "N", "B", "B", "B", "B", "B", "B", "N", "N", "N", "N", "N", "N", "B", "B", "B", "B", "B", "B", "N", "B", "N", "B", "B", "B", "N", "N", "B", "B", "N", "N", "B", "B", "B", "B", "N", "B", "B", "N", "N", "N", "N", "N", "B", "B", "B", "N", "N", "N", "B", "B", "B", "N", "N", "N", "B", "B", "B", "B", "N", "B", "B", "N", "N", "N", "N", "N", "Rh", "Rh", "La", "La", "La", "Rh", "Rh", "Rh", "Rh", "La", "La", "Rh", "Rh", "Rh", "Rh", "La", "La", "Rh", "Rh", "Rh", "Rh", "La", "La", "Rh", "Rh", "Rh", "Rh", "La", "La", "Rh", "Rh", "Rh", "Rh"], "cartesian_positions_angstrom": [[-7.249, 1.695, -14.295], [-3.437, 5.378, -14.17], [-6.344, 6.269, -13.408], [-2.464, 2.605, -13.311], [-4.393, 0.833, -13.252], [-0.6, 4.506, -13.258], [-5.22, 3.419, -11.991], [-1.378, 7.064, -11.88], [-0.503, 2.448, -11.521], [-5.992, 0.538, -11.249], [-2.307, 4.299, -11.157], [-5.135, 6.268, -9.632], [-2.551, 6.282, -9.594], [-0.013, 6.25, -9.591], [-2.567, 2.718, -9.538], [-5.096, 2.693, -9.546], [-3.816, 5.52, -9.513], [-6.373, 1.845, -9.541], [-7.632, 2.675, -9.499], [-1.3, 5.443, -9.49], [-1.26, 1.953, -9.476], [-6.405, 5.598, -9.353], [-3.832, 2.008, -9.35], [-3.832, 0.888, -8.34], [-1.28, 0.885, -8.346], [-2.547, 0.0, -8.349], [-5.118, 7.232, -8.334], [-6.386, 4.518, -8.308], [-0.008, -0.005, -8.339], [-6.389, 0.873, -8.304], [-7.663, 3.629, -8.323], [-3.836, 4.528, -8.305], [-5.105, 3.634, -8.316], [-1.279, 4.501, -8.278], [-2.56, 3.636, -8.288], [-7.664, 2.709, -7.02], [-2.559, 6.332, -7.028], [-5.102, 6.333, -7.023], [-0.003, 6.325, -7.017], [-5.112, 2.715, -7.017], [-3.832, 5.429, -7.018], [-1.276, 1.81, -7.025], [-2.559, 2.708, -7.009], [-6.391, 1.802, -7.025], [-1.281, 5.426, -7.012], [-6.384, 5.439, -7.001], [-3.836, 1.817, -7.006], [-2.553, 0.001, -5.752], [-1.278, 0.906, -5.75], [-0.0, 0.005, -5.749], [-0.001, 3.612, -5.746], [-3.833, 0.906, -5.75], [-5.11, 0.005, -5.746], [-3.832, 4.518, -5.742], [-1.277, 4.518, -5.741], [-5.112, 3.617, -5.746], [-6.389, 4.521, -5.746], [-2.553, 3.616, -5.74], [-6.386, 0.905, -5.742], [-2.554, 6.325, -4.47], [-1.277, 5.422, -4.468], [-1.278, 1.81, -4.468], [-6.385, 1.809, -4.468], [-5.11, 6.325, -4.47], [-3.832, 5.423, -4.469], [-3.833, 1.808, -4.467], [-7.666, 6.326, -4.47], [-6.389, 5.424, -4.466], [-5.108, 2.713, -4.47], [0.001, 2.71, -4.468], [-2.557, 2.712, -4.468], [-1.278, 4.517, -3.194], [-1.278, 0.903, -3.194], [-6.387, 4.517, -3.194], [-6.387, 0.903, -3.194], [-3.832, 4.517, -3.194], [-3.832, 0.903, -3.194], [0.0, 0.0, -3.194], [0.0, 3.613, -3.194], [-5.11, 0.0, -3.194], [-5.11, 3.613, -3.194], [-2.555, 0.0, -3.194], [-2.555, 3.613, -3.194], [0.0, 6.323, -1.916], [0.0, 2.71, -1.916], [-5.11, 6.323, -1.916], [-5.11, 2.71, -1.916], [-2.555, 6.323, -1.916], [-2.555, 2.71, -1.916], [-6.387, 1.807, -1.916], [-6.387, 5.42, -1.916], [-3.832, 1.807, -1.916], [-3.832, 5.42, -1.916], [-1.278, 1.807, -1.916], [-1.278, 5.42, -1.916], [-6.387, 0.903, -0.639], [-6.387, 4.517, -0.639], [-3.832, 0.903, -0.639], [-3.832, 4.517, -0.639], [-1.278, 0.903, -0.639], [-1.278, 4.517, -0.639], [-5.11, 3.613, -0.639], [-5.11, 7.227, -0.639], [-2.555, 3.613, -0.639], [-2.555, 7.227, -0.639], [0.0, 3.613, -0.639], [0.0, 7.227, -0.639], [-5.11, 2.71, 0.639], [-5.11, 6.323, 0.639], [-2.555, 2.71, 0.639], [-2.555, 6.323, 0.639], [-7.665, 2.71, 0.639], [-7.665, 6.323, 0.639], [-3.832, 5.42, 0.639], [-3.832, 1.807, 0.639], [-1.278, 5.42, 0.639], [-1.278, 1.807, 0.639], [-6.387, 5.42, 0.639], [-6.387, 1.807, 0.639], [-3.832, 4.517, 1.916], [-3.832, 0.903, 1.916], [-1.278, 4.517, 1.916], [-1.278, 0.903, 1.916], [-6.387, 4.517, 1.916], [-6.387, 0.903, 1.916], [-2.555, 0.0, 1.916], [-2.555, 3.613, 1.916], [0.0, 0.0, 1.916], [0.0, 3.613, 1.916], [-5.11, 0.0, 1.916], [-5.11, 3.613, 1.916], [-2.555, 6.323, 3.194], [-2.555, 2.71, 3.194], [0.0, 6.323, 3.194], [0.0, 2.71, 3.194], [-5.11, 6.323, 3.194], [-5.11, 2.71, 3.194], [-1.278, 1.807, 3.194], [-1.278, 5.42, 3.194], [-6.387, 1.807, 3.194], [-6.387, 5.42, 3.194], [-3.832, 1.807, 3.194], [-3.832, 5.42, 3.194], [-1.275, 0.901, 4.464], [0.001, -0.001, 4.465], [-3.836, 0.903, 4.467], [-5.114, 0.002, 4.47], [-5.112, 3.615, 4.471], [-2.554, -0.0, 4.466], [-6.388, 0.907, 4.474], [-6.388, 4.514, 4.47], [-2.554, 3.614, 4.478], [-0.004, 3.611, 4.474], [-1.281, 4.517, 4.478], [-3.833, 4.515, 4.478], [-3.834, 1.825, 5.716], [-6.384, 5.425, 5.723], [-3.832, 5.417, 5.755], [-1.272, 1.818, 5.738], [0.001, 6.313, 5.735], [-6.396, 1.815, 5.756], [-1.287, 5.423, 5.749], [-2.562, 6.325, 5.737], [-5.114, 2.717, 5.743], [-5.11, 6.324, 5.753], [-7.667, 2.723, 5.744], [-2.553, 2.716, 5.758], [-0.001, 0.019, 7.005], [-2.54, 0.045, 7.017], [-5.128, 0.024, 7.041], [-6.403, 0.894, 7.025], [-1.266, 0.905, 7.004], [-3.833, 0.894, 7.012], [-5.114, 3.598, 7.059], [-2.545, 3.61, 7.088], [-0.009, 3.618, 7.071], [-3.832, 4.486, 7.082], [-6.384, 4.509, 7.058], [-1.279, 4.502, 7.063], [-3.818, 1.951, 8.054], [-6.388, 5.634, 8.06], [-3.795, 5.558, 8.221], [-1.295, 5.556, 8.21], [-2.563, 6.335, 8.181], [-1.228, 1.837, 8.25], [-6.47, 1.826, 8.317], [-7.655, 6.325, 8.268], [-5.114, 2.583, 8.284], [-0.012, 2.727, 8.285], [-5.114, 6.294, 8.323], [-2.558, 2.614, 8.355], [-0.204, 0.534, 9.945], [-2.239, 5.997, 10.18], [-4.728, 3.807, 10.334], [-1.118, 3.361, 10.668], [-5.127, 0.005, 10.825], [-0.348, 6.09, 12.113], [-2.08, 0.795, 12.07], [-4.024, 2.501, 12.259], [-6.053, 4.418, 12.262], [-7.017, 1.625, 13.15], [-3.084, 5.312, 13.218], [-6.018, 6.253, 14.129], [-2.089, 2.528, 14.145], [-4.016, 0.744, 14.168], [-0.252, 4.426, 14.172], [-1.172, -0.132, 15.197], [-5.033, 3.459, 15.186], [-4.082, 6.177, 16.139], [-0.22, 2.571, 16.136], [-5.945, 0.785, 16.135], [-2.136, 4.382, 16.124], [-3.077, 1.678, 17.162], [-6.922, 5.277, 17.164], [-5.97, 2.591, 18.128], [-2.13, 6.177, 18.121], [-4.032, 4.365, 18.147], [-0.209, 0.776, 18.128], [-1.202, 3.503, 19.159], [-4.983, -0.13, 19.097], [-4.06, 2.57, 20.135], [-0.235, 6.175, 20.079], [-5.937, 4.396, 20.133], [-2.132, 0.761, 20.145]]}}, {"contact_face": "(110)", "contact_strains_percent": [-5.5, -5.5], "area_angstrom2": 36.9, "formula": "B56La10N56Rh16", "electron_barrier_eV": 2.1, "hole_barrier_eV": 3.68, "interface_energy_J_per_m2": 3.1, "k_mesh": [6, 4, 1], "largest_force_eV_per_angstrom": 0.284, "relaxation_settled": true, "thickest_mixed_layer_angstrom": 0.0, "contact_atoms": 26, "contact_atoms_over_3.6_angstrom_from_the_semiconductors": 20, "structure_from_the_learned_potential": {"lattice_angstrom": [[5.11, 0.0, 0.0], [0.0, 7.227, 0.0], [-0.697, -1.828, 33.144]], "species": ["La", "Rh", "La", "Rh", "Rh", "Rh", "La", "La", "Rh", "N", "N", "N", "N", "B", "B", "B", "B", "N", "N", "B", "B", "N", "N", "B", "B", "N", "B", "N", "N", "B", "N", "B", "B", "N", "N", "N", "B", "B", "N", "B", "B", "N", "N", "N", "N", "B", "B", "B", "B", "N", "N", "N", "N", "B", "B", "B", "B", "N", "N", "N", "N", "B", "B", "B", "B", "N", "N", "N", "N", "B", "B", "B", "B", "N", "N", "N", "N", "B", "B", "B", "B", "N", "N", "N", "N", "B", "B", "B", "B", "B", "N", "N", "B", "B", "B", "N", "N", "B", "B", "N", "B", "B", "N", "N", "N", "B", "N", "B", "N", "B", "B", "N", "N", "B", "B", "B", "B", "N", "N", "N", "N", "Rh", "La", "La", "Rh", "Rh", "Rh", "La", "Rh", "La", "Rh", "Rh", "Rh", "Rh", "La", "La", "Rh", "Rh"], "cartesian_positions_angstrom": [[4.856, 5.661, -13.803], [1.009, 1.038, -13.73], [2.311, 3.611, -13.603], [3.562, 0.916, -13.382], [4.898, 3.0, -12.308], [2.059, 6.185, -12.123], [2.159, 1.576, -10.699], [3.959, 5.364, -10.567], [1.234, 3.976, -10.264], [3.817, 0.765, -8.385], [1.285, 0.768, -8.338], [3.849, 4.491, -8.261], [1.291, 4.514, -8.222], [0.031, 3.742, -8.191], [2.552, 3.752, -8.2], [5.103, 0.13, -8.069], [2.559, 0.106, -8.038], [5.114, 2.656, -7.093], [2.559, 2.664, -7.091], [3.834, 1.807, -7.039], [1.284, 1.795, -7.028], [5.11, 6.301, -7.021], [2.565, 6.29, -7.002], [1.282, 5.432, -7.002], [3.84, 5.392, -6.993], [1.277, 4.498, -5.748], [5.114, 3.6, -5.73], [3.831, 0.906, -5.756], [3.833, 4.489, -5.738], [2.552, 3.602, -5.724], [1.279, 0.898, -5.747], [2.559, 0.005, -5.697], [5.108, 0.008, -5.706], [2.552, 2.706, -4.478], [5.112, 2.701, -4.481], [5.11, 6.318, -4.475], [3.834, 5.412, -4.452], [3.829, 1.813, -4.455], [2.556, 6.316, -4.469], [1.281, 1.807, -4.453], [1.279, 5.414, -4.453], [3.832, 4.517, -3.194], [3.832, 0.903, -3.194], [1.278, 4.517, -3.194], [1.278, 0.903, -3.194], [0.0, 0.0, -3.194], [0.0, 3.613, -3.194], [2.555, 0.0, -3.194], [2.555, 3.613, -3.194], [0.0, 6.323, -1.916], [0.0, 2.71, -1.916], [2.555, 6.323, -1.916], [2.555, 2.71, -1.916], [1.278, 1.807, -1.916], [1.278, 5.42, -1.916], [3.832, 1.807, -1.916], [3.832, 5.42, -1.916], [1.278, 0.903, -0.639], [1.278, 4.517, -0.639], [3.832, 0.903, -0.639], [3.832, 4.517, -0.639], [2.555, 3.613, -0.639], [2.555, 7.227, -0.639], [5.11, 3.613, -0.639], [5.11, 7.227, -0.639], [2.555, 2.71, 0.639], [2.555, 6.323, 0.639], [0.0, 2.71, 0.639], [0.0, 6.323, 0.639], [3.832, 5.42, 0.639], [3.832, 1.807, 0.639], [1.278, 5.42, 0.639], [1.278, 1.807, 0.639], [3.832, 4.517, 1.916], [3.832, 0.903, 1.916], [1.278, 4.517, 1.916], [1.278, 0.903, 1.916], [0.0, 0.0, 1.916], [0.0, 3.613, 1.916], [2.555, 0.0, 1.916], [2.555, 3.613, 1.916], [0.0, 6.323, 3.194], [0.0, 2.71, 3.194], [2.555, 6.323, 3.194], [2.555, 2.71, 3.194], [1.278, 1.807, 3.194], [1.278, 5.42, 3.194], [3.832, 1.807, 3.194], [3.832, 5.42, 3.194], [0.002, 3.604, 4.453], [1.277, 4.509, 4.466], [3.835, 4.511, 4.473], [2.553, -0.0, 4.457], [2.557, 3.605, 4.458], [0.004, 0.003, 4.459], [1.279, 0.898, 4.478], [3.831, 0.892, 4.477], [1.275, 5.419, 5.696], [3.833, 5.424, 5.707], [0.001, 2.684, 5.736], [1.282, 1.794, 5.729], [3.835, 1.792, 5.728], [2.55, 6.316, 5.749], [0.002, 6.321, 5.76], [2.56, 2.69, 5.753], [5.109, 3.581, 6.996], [1.275, 4.478, 7.002], [2.558, 3.62, 7.012], [3.839, 4.489, 7.018], [2.546, -0.01, 7.033], [-0.006, -0.002, 7.046], [1.267, 0.853, 7.09], [3.825, 0.847, 7.087], [1.279, 5.523, 8.036], [3.847, 5.546, 8.065], [3.805, 1.934, 8.191], [1.286, 1.937, 8.204], [2.542, 2.705, 8.231], [5.101, 2.681, 8.264], [2.554, 6.184, 8.335], [0.021, 6.179, 8.39], [2.618, 2.142, 10.266], [4.998, 3.539, 10.577], [1.678, 6.978, 10.709], [1.778, 4.357, 12.126], [4.049, 1.17, 12.315], [0.277, 6.319, 13.388], [1.528, 1.782, 13.61], [2.829, 6.436, 13.735], [4.085, 3.833, 13.815], [1.512, 4.692, 15.185], [4.179, 0.97, 15.115], [0.291, 2.816, 16.653], [2.85, 2.815, 16.496], [1.569, 0.235, 16.577], [4.126, 5.556, 16.578], [4.074, 0.966, 18.033], [1.629, 4.693, 17.963]]}, "structure_relaxed_in_r2scan": {"lattice_angstrom": [[5.11, 0.0, 0.0], [0.0, 7.227, 0.0], [-0.686, -1.774, 33.081]], "species": ["La", "Rh", "La", "Rh", "Rh", "Rh", "La", "La", "Rh", "N", "N", "N", "N", "B", "B", "B", "B", "N", "N", "B", "B", "N", "N", "B", "B", "N", "B", "N", "N", "B", "N", "B", "B", "N", "N", "N", "B", "B", "N", "B", "B", "N", "N", "N", "N", "B", "B", "B", "B", "N", "N", "N", "N", "B", "B", "B", "B", "N", "N", "N", "N", "B", "B", "B", "B", "N", "N", "N", "N", "B", "B", "B", "B", "N", "N", "N", "N", "B", "B", "B", "B", "N", "N", "N", "N", "B", "B", "B", "B", "B", "N", "N", "B", "B", "B", "N", "N", "B", "B", "N", "B", "B", "N", "N", "N", "B", "N", "B", "N", "B", "B", "N", "N", "B", "B", "B", "B", "N", "N", "N", "N", "Rh", "La", "La", "Rh", "Rh", "Rh", "La", "Rh", "La", "Rh", "Rh", "Rh", "Rh", "La", "La", "Rh", "Rh"], "cartesian_positions_angstrom": [[4.815, 5.465, -13.843], [0.963, 0.84, -13.609], [2.256, 3.474, -13.633], [3.523, 0.83, -13.356], [4.897, 2.875, -12.267], [2.043, 6.042, -12.132], [2.347, 1.554, -10.658], [3.998, 5.471, -10.573], [1.143, 3.829, -10.222], [3.817, 0.793, -8.343], [1.287, 0.796, -8.306], [3.833, 4.522, -8.261], [1.284, 4.538, -8.222], [0.025, 3.726, -8.284], [2.54, 3.788, -8.208], [5.11, 0.151, -8.072], [2.552, 0.118, -8.042], [5.11, 2.686, -7.086], [2.556, 2.693, -7.085], [3.834, 1.821, -7.078], [1.276, 1.82, -7.076], [5.107, 6.32, -7.008], [2.562, 6.307, -6.991], [1.277, 5.448, -7.032], [3.838, 5.411, -7.03], [1.275, 4.514, -5.743], [5.112, 3.607, -5.765], [3.832, 0.914, -5.746], [3.836, 4.507, -5.742], [2.553, 3.616, -5.755], [1.278, 0.916, -5.743], [2.555, 0.014, -5.718], [5.11, 0.016, -5.722], [2.555, 2.712, -4.478], [5.11, 2.711, -4.477], [5.108, 6.322, -4.467], [3.833, 5.412, -4.47], [3.833, 1.814, -4.473], [2.557, 6.324, -4.465], [1.277, 1.813, -4.471], [1.278, 5.417, -4.469], [3.832, 4.517, -3.194], [3.832, 0.903, -3.194], [1.278, 4.517, -3.194], [1.278, 0.903, -3.194], [0.0, 0.0, -3.194], [0.0, 3.613, -3.194], [2.555, 0.0, -3.194], [2.555, 3.613, -3.194], [0.0, 6.323, -1.916], [0.0, 2.71, -1.916], [2.555, 6.323, -1.916], [2.555, 2.71, -1.916], [1.278, 1.807, -1.916], [1.278, 5.42, -1.916], [3.832, 1.807, -1.916], [3.832, 5.42, -1.916], [1.278, 0.903, -0.639], [1.278, 4.517, -0.639], [3.832, 0.903, -0.639], [3.832, 4.517, -0.639], [2.555, 3.613, -0.639], [2.555, 7.227, -0.639], [5.11, 3.613, -0.639], [5.11, 7.227, -0.639], [2.555, 2.71, 0.639], [2.555, 6.323, 0.639], [0.0, 2.71, 0.639], [0.0, 6.323, 0.639], [3.832, 5.42, 0.639], [3.832, 1.807, 0.639], [1.278, 5.42, 0.639], [1.278, 1.807, 0.639], [3.832, 4.517, 1.916], [3.832, 0.903, 1.916], [1.278, 4.517, 1.916], [1.278, 0.903, 1.916], [0.0, 0.0, 1.916], [0.0, 3.613, 1.916], [2.555, 0.0, 1.916], [2.555, 3.613, 1.916], [0.0, 6.323, 3.194], [0.0, 2.71, 3.194], [2.555, 6.323, 3.194], [2.555, 2.71, 3.194], [1.278, 1.807, 3.194], [1.278, 5.42, 3.194], [3.832, 1.807, 3.194], [3.832, 5.42, 3.194], [-0.001, 3.6, 4.474], [1.275, 4.511, 4.461], [3.834, 4.511, 4.465], [2.555, -0.002, 4.477], [2.555, 3.606, 4.472], [0.0, 0.002, 4.476], [1.279, 0.9, 4.474], [3.832, 0.896, 4.471], [1.275, 5.428, 5.713], [3.834, 5.434, 5.718], [-0.004, 2.695, 5.747], [1.28, 1.807, 5.75], [3.831, 1.793, 5.76], [2.552, 6.329, 5.75], [0.002, 6.332, 5.752], [2.56, 2.703, 5.747], [5.106, 3.609, 7.029], [1.273, 4.504, 6.993], [2.557, 3.644, 7.03], [3.836, 4.519, 7.009], [2.557, 0.017, 7.075], [-0.001, 0.021, 7.077], [1.278, 0.893, 7.085], [3.832, 0.884, 7.088], [1.281, 5.544, 8.042], [3.833, 5.577, 8.072], [3.808, 1.924, 8.285], [1.292, 1.987, 8.208], [2.549, 2.736, 8.221], [5.11, 2.721, 8.26], [2.546, 6.222, 8.306], [0.016, 6.219, 8.342], [2.692, 2.028, 10.222], [4.947, 3.666, 10.575], [1.474, 6.985, 10.66], [1.789, 4.259, 12.135], [4.045, 1.091, 12.271], [0.309, 6.276, 13.362], [1.577, 1.692, 13.637], [2.869, 6.287, 13.616], [4.128, 3.688, 13.849], [1.514, 4.591, 15.132], [4.171, 0.822, 15.103], [0.3, 2.701, 16.63], [2.844, 2.7, 16.456], [1.572, 0.075, 16.546], [4.127, 5.462, 16.543], [4.083, 0.825, 17.985], [1.631, 4.59, 17.961]]}}], "notes_on_the_results": {"notes": ["the search could add or remove atoms at the chemical potentials given, as if from a reservoir, and the interface energy includes what that gained; had the two crystals been their only source, with pure elements left over, the same cells would give 3.63 J/m², or less if those elements reacted in turn"]}, "run_times": ["structure search with the learned potential PET-MAD, 3 runs (138 to 231 atoms): 621 to 982 s each on 16 vCPUs (AMD EPYC, Intel Xeon).", "r²SCAN relaxation in our DFT code, 3 runs (138 to 231 atoms): 762 to 1,121 s each on 16 vCPUs (Intel Xeon).", "r²SCAN single point in our DFT code (231 atoms): 2,202 s on 16 vCPUs (Intel Xeon).", "r²SCAN single point in our DFT code, 2 runs (138 to 224 atoms): 115 to 366 s each on 16 vCPUs (Intel Xeon)."]}